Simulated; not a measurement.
{"formula": "Mg0.933Pt0.067S", "space_group": "Fm-3m", "property": "random alloy", "of": {"alloy": "Mg1-xPtxS", "x": 0.067}, "method": {"name": "r²SCAN on a special quasirandom cell of 60 atoms, at 0 K and without the entropy of mixing; the gap is HSE06's without spin–orbit coupling, from that cell's highest filled level to its lowest empty one", "program": "The DFT code, and icet 4.0 for the arrangement", "known_error": "In our tests on nine compounds of Pd, Pt or Ir without moments, none an oxide, fluoride or chloride, HSE06 missed the measured gap by 0.3 eV on average, either way."}, "notes": ["The gap is that of one small arrangement, whose outermost levels may lie on a few atoms, so it can differ in a larger cell.", "In our tests two codes' mixing energies differed by up to 1.3 meV per atom, which here would be 0.04 eV in the interaction parameter.", "Spin–orbit coupling is left out, which may narrow the gap.", "The cell holds only 2 Pt atoms, so it is a rough stand-in for a random alloy.", "The distances are means over each shared site's 6 nearest atoms.", "The formation energy is relative to hcp Mg, fcc Pt and orthorhombic S₈."], "caution": "Some of these results are doubtful; see the notes after them.", "structure": {"cell": {"a": 5.215}, "sites": [[{"Mg": 0.933, "Pt": 0.067}, "4a", 0, 0, 0], ["S", "4b", 0.5, 0.5, 0.5]], "relaxed_in": "r²SCAN", "starting_structure": "one between the relaxed MgS and PtS, both begun in the structure of MgS, which is a measured one from the Crystallography Open Database"}, "values": {"band_gap_eV": 2.16, "mixing_energy_meV_per_atom": 31.0, "interaction_parameter_eV_per_shared_site": 0.995, "formation_energy_eV_per_atom": -1.537, "density_g_per_cm3": 3.17, "volume_Å3_per_atom": 17.72, "volume_above_vegards_law_percent": 1.4, "mean_nearest_neighbour_distances_Å": {"Mg–S": 2.61, "Pt–S": 2.6}}, "ground_state": {"method": "r²SCAN", "program": "dft", "energy_above_hull_meV_per_atom": 65}, "notes_on_the_results": {"notes": ["By a learned potential, PtS would distort in this structure and gain 220 meV per atom. Its energy and volume leave that out, while the alloy's cell was free to distort, so the mixing energy may be too low, and the departure from Vegard's law may be the distortion's.", "Among measured and predicted phases the hull is of MgS (Fm-3m) and PtS (P4_2/mmc), and lies 34 meV per atom below the end members in this structure, from which the mixing energy is taken.", "Neither end member was found to have moments, and the cell was calculated without spin. Another cell, which was started with parallel spins on Pt, gave a mixing energy of 37.5 meV per atom, at x = 0.0667.", "The structure is the supercell's average, in MgS's symmetry, and the atoms lie up to 0.40 Å from its sites. A learned potential took the relaxation's first steps, and DFT finished it."]}, "run_times": {"this_property": ["r²SCAN single point, 2 runs (2 atoms): 4 s (6×6×6 k-mesh, spin-polarised) and 5 s (1,024 k-points) on 4 vCPUs (Intel Xeon).", "r²SCAN relaxation (2 atoms, 6×6×6 k-mesh, 4 steps): 3 s on 4 vCPUs (Intel Xeon).", "r²SCAN single point with band energies, 3 runs (2 atoms, 6×6×6 k-mesh): from 3 s (bands at 18 k-points) to 4 s (bands at 68 k-points) on 4 vCPUs (Intel Xeon), summing to 10 s.", "The learned potential PET-MAD, first guess at the structure, which DFT may not use (2 atoms): 9 s on 4 vCPUs (AMD EPYC).", "r²SCAN single point, 4 runs (2 atoms): from 4 s (12×12×12 k-mesh, light settings) to 5 s (12×12×12 k-mesh, spin-polarised, light settings) on 4 vCPUs (AMD EPYC), summing to 19 s.", "r²SCAN single point, 2 runs (60 atoms, 180 k-points): 3.8 min and 5.8 min (spin-polarised) on 16 vCPUs (AMD EPYC).", "r²SCAN relaxation, 2 runs (2 atoms): 7 s (14×14×14 k-mesh, 5 steps) and 10 s (19×19×19 k-mesh, 4 steps) on 4 vCPUs (AMD EPYC).", "r²SCAN relaxation, 2 runs (60 atoms, 48 k-points): 1.9 min (5 steps) and 2.3 min (spin-polarised, 4 steps) on 16 vCPUs (AMD EPYC).", "r²SCAN single point with band energies (2 atoms, 11×11×11 k-mesh, bands at 232 k-points): 6 s on 4 vCPUs (AMD EPYC).", "r²SCAN single point with band energies, 3 runs (60 atoms, 12 k-points): from 87 s (bands at 49 k-points) to 1.7 min (bands at 78 k-points) on 16 vCPUs (AMD EPYC), summing to 4.7 min.", "The learned potential PET-OMat, relaxations of the shaken end members, with the choice of their supercell (60 atoms): 69 s on 4 vCPUs (AMD EPYC).", "icet and the learned potential PET-OMat, search for a special quasirandom structure, and its relaxation to start DFT from (60 atoms): 24 s on 4 vCPUs (AMD EPYC).", "r²SCAN relaxation, unconverged (60 atoms, 48 k-points, 6 steps): 4.2 min on 16 vCPUs (AMD EPYC).", "HSE06 single point with band energies (60 atoms, 8 k-points, bands at 3 k-points): 1.8 min on 32 vCPUs (AMD EPYC).", "Together these used 7.2 vCPU-hours.", "Its runs, timed or not, include those on its pure end members."]}}